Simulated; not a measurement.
{"formula": "In4Sn3O12", "space_group": "P1", "property": "Seebeck coefficient against doping and temperature", "of": {"carriers": "electrons"}, "method": {"name": "Boltzmann equation at a constant relaxation time, on r²SCAN's bands with spin–orbit coupling", "program": "The DFT code and BoltzTraP2 26.3.1"}, "notes": ["BoltzTraP2 interpolated the bands from 207 k-points that symmetry leaves distinct, and misses further points near the edges by about 3 meV.", "Each mass is that of one parabolic band with as many electrons and the same conductivity or Seebeck coefficient.", "The values without an axis are for grains of all orientations side by side. In so low a symmetry the axes are the conductivity's principal ones, which are found anew at each doping and temperature.", "While one sign of carrier conducts, the coefficient depends on how the relaxation time changes with energy, and not on its length. The second set of values has scattering in proportion to the density of states, which in doped crystals missed measurements by more, nearly always falling short, and sometimes had the wrong sign.", "The highest power factor is sought among the dopings of 10¹⁷ to 10²¹ per cm³ that give the coefficient the carriers' own sign, and leave the Fermi level within 0.5 eV of the gap.", "Doping only moves the Fermi level in the static crystal's bands, which is crude at 10²¹ per cm³. Phonon drag and polarons are left out, and whether the crystal can be so doped or so heated isn't calculated.", "The remaining notes are on the crystal's structure and ground state.", "The gap of an oxide of Zn, Cd, In or tetravalent Sn in r²SCAN is often half the real one."], "caution": "Some of these results are doubtful; see the notes after them.", "values": {"net_doping_per_cm3": [1e+18, 1e+19, 1e+20, 1e+21], "seebeck_coefficient_microvolt_per_K": {"300 K": [-287, -116, -30, null], "600 K": [-376, -189, -59, null], "900 K": [-431, -239, -87, null]}, "seebeck_coefficient_with_scattering_by_density_of_states_microvolt_per_K": {"300 K": [-238, -81, -14, null], "600 K": [-325, -143, -30, null], "900 K": [-377, -188, -47, null]}, "seebeck_coefficient_by_axis_microvolt_per_K": {"best conducting": {"300 K": [-286, -116, -30, null], "600 K": [-376, -189, -59, null], "900 K": [-431, -239, -87, null]}, "second": {"300 K": [-287, -116, -30, null], "600 K": [-376, -189, -59, null], "900 K": [-431, -239, -87, null]}, "third": {"300 K": [-287, -116, -30, null], "600 K": [-376, -189, -59, null], "900 K": [-431, -239, -87, null]}}, "conductivity_over_relaxation_time_1e18_per_ohm_m_s": {"300 K": [0.14, 1.3, 11, null], "600 K": [0.13, 1.3, 11, null], "900 K": [0.13, 1.2, 11, null]}, "conductivity_over_relaxation_time_by_axis_1e18_per_ohm_m_s": {"best conducting": {"300 K": [0.14, 1.4, 12, null], "600 K": [0.13, 1.3, 11, null], "900 K": [0.13, 1.3, 11, null]}, "second": {"300 K": [0.14, 1.3, 11, null], "600 K": [0.13, 1.3, 11, null], "900 K": [0.13, 1.2, 11, null]}, "third": {"300 K": [0.14, 1.3, 11, null], "600 K": [0.13, 1.3, 11, null], "900 K": [0.12, 1.2, 11, null]}}, "fermi_level_above_the_conduction_band_bottom_eV": {"300 K": [-0.02, 0.08, 0.36, null], "600 K": [-0.09, 0.05, 0.35, null], "900 K": [-0.19, 0.01, 0.34, null]}, "conductivity_mass_in_electron_masses": {"300 K": [0.2, 0.21, 0.25, null], "600 K": [0.21, 0.22, 0.25, null], "900 K": [0.22, 0.23, 0.26, null]}, "seebeck_mass_in_electron_masses": {"300 K": [0.2, 0.2, 0.22, null], "600 K": [0.2, 0.2, 0.22, null], "900 K": [0.2, 0.21, 0.22, null]}, "highest_power_factor_over_relaxation_time_1e10_W_per_m_K2_s": {"300 K": 1.8, "600 K": 5.0, "900 K": 9.0}, "doping_at_that_power_factor_per_cm3": {"300 K": 8e+18, "600 K": 2e+19, "900 K": 4e+19}, "seebeck_coefficient_at_that_power_factor_microvolt_per_K": {"300 K": -130, "600 K": -136, "900 K": -136}, "gap_of_these_bands_eV": 1.79}, "structure": {"cell": {"a": 6.184, "b": 6.242, "c": 6.273, "alpha": 99.47, "beta": 99.46, "gamma": 99.46}, "sites": [["In", "1a", 0, 0, 0], ["In", "1a", 0.0924, 0.5525, 0.2547], ["In", "1a", 0.5343, 0.2897, 0.18], ["In", "1a", 0.7058, 0.8153, 0.4666], ["Sn", "1a", 0.2558, 0.0831, 0.5444], ["Sn", "1a", 0.3968, 0.6902, 0.8627], ["Sn", "1a", 0.7922, 0.3746, 0.7243], ["O", "1a", 0.0781, 0.5859, 0.9063], ["O", "1a", 0.2159, 0.2647, 0.294], ["O", "1a", 0.3022, 0.7595, 0.5544], ["O", "1a", 0.3403, 0.0032, 0.9568], ["O", "1a", 0.4521, 0.373, 0.7511], ["O", "1a", 0.478, 0.6252, 0.1739], ["O", "1a", 0.574, 0.105, 0.4609], ["O", "1a", 0.7147, 0.7684, 0.8058], ["O", "1a", 0.8106, 0.2736, 0.0248], ["O", "1a", 0.8144, 0.4975, 0.4479], ["O", "1a", 0.9856, 0.1179, 0.6822], ["O", "1a", 0.9841, 0.8667, 0.2874]], "relaxed_in": "r²SCAN", "starting_structure": "a calculated one from the Materials Project"}, "ground_state": {"method": "r²SCAN", "program": "dft", "energy_above_hull_meV_per_atom": 40, "magnetic_order": "none"}, "notes_on_the_results": {"notes": ["The bands have a gap of 1.79 eV, against a gap of 1.79 eV without spin–orbit coupling.", "Within 0.3 eV of their bottom, the conduction bands have minima at Γ (one valley).", "A null Seebeck coefficient at one doping is where the Fermi level would lie over 0.5 eV beyond the gap, which wasn't calculated."], "on_the_method": {"known_error": "In our only tests with gaps over 1 eV in r²SCAN, on three oxides and TiCoSb, whose gaps reach 2.2 eV, it fell short of all 14 measured coefficients, typically by a third."}}, "run_times": {"this_property": ["r²SCAN+SOC single point with band energies, 3 runs (19 atoms, 48 k-points): from 52 s (bands at 63 k-points) to 70 s (bands at 101 k-points) on 16 vCPUs (AMD EPYC), summing to 3.0 min.", "BoltzTraP2, band interpolation and Boltzmann transport (19 atoms, 28 bands, 207 irreducible k-points): 16 s on 4 vCPUs (AMD EPYC).", "BoltzTraP2, band interpolation and search for valleys (19 atoms, 28 bands, 207 irreducible k-points): 8 s on 4 vCPUs (AMD EPYC).", "Together these used 50 vCPU-minutes."]}}